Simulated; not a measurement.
{"reaction": "BiBr2 → BiBr + Br", "what": "Loss of Br from bismuth dibromide as a radical, in the gas", "about": "Each species is calculated as one uncharged molecule in vacuum, in its lowest form found, whatever its form in a real solid, liquid or vapour. Molecules are chosen to fill series, and some have never been made.", "series": ["Loss of Br from MBr2 as a radical, in the gas", "Loss of X from BiX2 as a radical, in the gas", "Loss of Br from BiBrₙ as a radical, in the gas"], "method": {"program": "The DFT code, in Gaussian basis sets, with all electrons and scalar relativity (X2C).", "structures": "Shapes, conformers and spins were searched with the learned potential OrbMol-v2. The lowest few of each spin were then relaxed in PBE0-D3(BJ), which also gave the harmonic vibrations. That used x2c-TZVPPall on C and H, and the energies' basis on other atoms.", "energies": "Single points on those structures, each with a search for lower electronic states, in x2c-TZVPPall (quadruple zeta from K on) with added diffuse functions, and with no counterpoise correction. Open shells are unrestricted, and so is a singlet where that lowers it. Each species has the spin that is lowest in ωB97M-V, which is the main method. ωB97M(2) is a double hybrid.", "CCSD(T)": "On restricted Hartree–Fock orbitals, in x2c-TZVPPall, plus MP2's change on going to x2c-QZVPPall with added diffuse functions. Hf to Hg instead have cc-pwCVTZ-PP and cc-pwCVQZ-PP, with core potentials. The valence is correlated, with any shells just under it, and the rest is frozen. It isn't extrapolated to a complete basis.", "thermal_terms": "An ideal gas at 1 bar, of rigid rotors with PBE0-D3(BJ)'s unscaled harmonic vibrations. The entropy of modes under about 100 cm⁻¹ is damped by Grimme's formula. Only one conformer counts, so entropies and free energies of floppy molecules are rough. All the methods share these terms, and the spin–orbit shift.", "charges_and_bond_orders": "Intrinsic charges and spin populations come from the DFT code's own form of intrinsic atomic orbitals, and bond orders are Wiberg–Mayer indices in similar orbitals.", "spin_orbit_coupling": "Its shift is that of self-consistent two-component PBE0, in a triple-zeta basis with spin–orbit core potentials on heavy atoms. A light degenerate radical has its first-order lowering instead, and a free F, Cl or Br atom has its hydride's shift plus that lowering (an atom's from the DFT code's built-in PBE atom)."}, "check_against_measurements": "This reaction counts as unchecked, as the check had too few cases like it. On 36 measured main-group bond enthalpies (nearly all to H, halogens or alkyls, and none of them to Ga or In), ωB97M-V is off by a mean of 10 kJ/mol (3.1%), and passes the marks that were set beforehand.", "check_of_the_search": "Of 139 random reactions that were searched again, with 2.5 times the effort and other random starts, 0 of 263 species and 2 of 32 saddles came out over 4 kJ/mol lower. The largest fall in a barrier was 41 kJ/mol (13%). The reaction enthalpies moved by a mean of 0.1 kJ/mol (0.04%). That leaves out 1 whose repeat hadn't ended.", "doubts": ["BiBr has a degenerate ground state, whose spin–orbit lowering (about 33 kJ/mol to first order) is treated only roughly, and may be missed in part or wholly. Every method shares that error."], "products_less_reactants": {"enthalpy_at_298_K_kJ_per_mol": {"ωB97M-V": 201.6, "PBE0-D3(BJ)": 216.6, "r²SCAN-D4": 218.6, "ωB97M(2)": 210.0, "CCSD(T)": 204.1}, "agreement": "The 5 values agree on its sign. They span 17 kJ/mol, or 8% of ωB97M-V's.", "its_parts_kJ_per_mol": {"ωB97M-V electronic energy": 263.2, "spin–orbit shift": -61.4, "PBE0-D3(BJ) zero-point energy": -1.8, "heating to 298 K": 1.5}, "PBE0-D3(BJ)_entropy_at_298_K_J_per_mol_K": 102, "ωB97M-V_Gibbs_energy_at_1_bar_kJ_per_mol": {"298 K": 171, "500 K": 150, "700 K": 128}, "D3(BJ)_dispersion's_part_of_PBE0's_value_kJ_per_mol": 6.0}, "the_broken_bond_in_PBE0-D3(BJ)": {"ligand": "Br", "distances_Å": {"Bi–Br": 2.575}, "bond_order": 0.97, "relaxed_force_constant_N_per_m": 172, "ligand's_intrinsic_charge_e": -0.31, "ligand's_Bader_charge_e": -0.46, "electronic_energy_to_part_the_unrelaxed_fragments_kJ_per_mol": 277, "their_relaxation_afterwards_kJ_per_mol": {"the rest": 0, "the ligand": 0}}, "ceilings_on_the_rate": {"method": "A rough ceiling, as no path was searched: the equilibrium constant, times the rate at which the two products would rejoin if every collision of hard spheres 5 Å across did so, and at most kT/h. A barrier to rejoining, a change of spin or the need to line up makes the real rate lower, perhaps by powers of ten. It's the forward rate alone, in the high-pressure limit, so a small molecule at a reactor's pressure can be far slower, and a surface far faster. The rates aren't checked against measurements, and an error of 10 kJ/mol changes one 8-fold at 300 °C. The methods share their entropies, whose error can be tenfold too, and isn't in the spread.", "200 °C": {"log10_of_the_rate_per_s": {"ωB97M-V": -7.2, "PBE0-D3(BJ)": -8.8, "r²SCAN-D4": -9.0, "ωB97M(2)": -8.1, "CCSD(T)": -7.4}, "spread_across_methods_in_powers_of_ten": 1.9, "in_ωB97M-V": {"set_by": "the products' parting", "ΔH_kJ_per_mol": 202, "log10_of_the_prefactor_of_exp(−ΔH/RT)_per_s": 15.1}}, "300 °C": {"log10_of_the_rate_per_s": {"ωB97M-V": -3.3, "PBE0-D3(BJ)": -4.6, "r²SCAN-D4": -4.8, "ωB97M(2)": -4.0, "CCSD(T)": -3.5}, "spread_across_methods_in_powers_of_ten": 1.6, "in_ωB97M-V": {"set_by": "the products' parting", "ΔH_kJ_per_mol": 202, "log10_of_the_prefactor_of_exp(−ΔH/RT)_per_s": 15.1}}, "400 °C": {"log10_of_the_rate_per_s": {"ωB97M-V": -0.6, "PBE0-D3(BJ)": -1.7, "r²SCAN-D4": -1.9, "ωB97M(2)": -1.2, "CCSD(T)": -0.8}, "spread_across_methods_in_powers_of_ten": 1.3, "in_ωB97M-V": {"set_by": "the products' parting", "ΔH_kJ_per_mol": 202, "log10_of_the_prefactor_of_exp(−ΔH/RT)_per_s": 15.1}}}, "species": [{"species": "BiBr2", "name": "bismuth dibromide", "formula": "BiBr2", "spin": "doublet", "⟨S²⟩_in_ωB97M-V": 0.753, "starts_relaxed": {"by the learned potential": 8, "by DFT, until clearly higher": 3}, "in_PBE0-D3(BJ)": {"bonds_to_the_centre": [{"ligand": "Br", "count": 2, "distances_Å": {"Bi–Br": 2.575}, "bond_order": 0.97, "relaxed_force_constant_N_per_m": 172, "ligand's_intrinsic_charge_e": -0.31}], "angles_degrees": {"Br–Bi–Br": [100]}, "centre's_charge_e": {"intrinsic": 0.62, "Bader": 0.92}, "centre's_intrinsic_spin_population": 0.91, "dipole_moment_D": 3.13, "highest_filled_level_eV": -6.17, "orbital_gap_eV": 2.78, "zero_point_energy_kJ_per_mol": 3.1, "entropy_at_298_K_J_per_mol_K": 339, "strongest_harmonic_infrared_bands_[cm⁻¹,km/mol]": [[221, 37], [230, 11]], "atoms_Å": "Bi 0.000 0.000 0.000; Br -0.755 -0.425 2.425; Br 2.129 -1.448 -0.053"}}, {"species": "BiBr", "name": "bismuth monobromide", "formula": "BiBr", "spin": "triplet", "⟨S²⟩_in_ωB97M-V": 2.005, "spins_tried": ["singlet", "triplet"], "starts_relaxed": {"by the learned potential": 18, "by DFT, until clearly higher": 2}, "in_PBE0-D3(BJ)": {"bonds_to_the_centre": [{"ligand": "Br", "count": 1, "distances_Å": {"Bi–Br": 2.574}, "bond_order": 1.05, "relaxed_force_constant_N_per_m": 176, "ligand's_intrinsic_charge_e": -0.3}], "centre's_charge_e": {"intrinsic": 0.3, "Bader": 0.47}, "centre's_intrinsic_spin_population": 1.91, "dipole_moment_D": 2.63, "highest_filled_level_eV": -6.16, "orbital_gap_eV": 3.22, "zero_point_energy_kJ_per_mol": 1.4, "entropy_at_298_K_J_per_mol_K": 266, "strongest_harmonic_infrared_bands_[cm⁻¹,km/mol]": [[227, 19]], "atoms_Å": "Bi 0.000 0.000 0.000; Br -2.401 -0.679 0.632"}}, {"species": "Br", "name": "bromine atom", "formula": "Br", "smiles": "[Br]", "spin": "doublet", "⟨S²⟩_in_ωB97M-V": 0.752}], "run_times": ["search over shapes, conformers and spins, with the learned potential OrbMol-v2, 2 runs (2 to 3 atoms): 10 to 13 s each on 4 vCPUs (AMD EPYC).", "PBE0-D3(BJ) relaxations and vibrations, in the DFT code, 3 runs (1 to 3 atoms): 7 to 686 s each on 4 vCPUs (AMD EPYC, Intel Xeon).", "single points in four functionals, with PBE0's charges and bond orders, in the DFT code, 3 runs (1 to 3 atoms): 12 to 106 s each on 4 vCPUs (AMD EPYC, Intel Xeon).", "PBE0 single points without and with spin–orbit coupling, in the DFT code, 3 runs (2 to 3 atoms): 3 to 22 s each on 4 vCPUs (AMD EPYC).", "CCSD(T) in a triple-zeta basis, and MP2 in a quadruple-zeta one, in the DFT code, 2 runs (2 to 3 atoms): 29 to 67 s each on 8 vCPUs (AMD EPYC).", "CCSD(T) in a triple-zeta basis, and MP2 in a quadruple-zeta one, in the DFT code (1 atoms): 4 s on 4 vCPUs (AMD EPYC).", "PBE0-D3(BJ) single points of the two unrelaxed fragments, in the DFT code (2 atoms): 9 s on 4 vCPUs (AMD EPYC)."]}